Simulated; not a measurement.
{"formula": "CaCo2B2N", "space_group": "I4/mmm", "property": "relaxed structure and formation energy", "method": {"name": "r²SCAN", "program": "dft", "known_error": "On magnetic metals in our tests, it missed measured formation enthalpies by 0.08 eV per atom and volumes by 2% on average. Its competing phases and elements may have used any of our builds. Put on one zero, their energies agreed within 0.13 meV per atom in nine of ten, but about one magnetic run in fifty ended in another state."}, "notes": ["A learned potential took the relaxation's first steps, and DFT finished it. No distortion of lower symmetry was looked for, except any that an order of spins or orbitals brings, so the crystal may be unstable against one.", "The hull is built from a list of measured and predicted phases of these elements, in the same method. Most of those were relaxed by a learned potential and then loosely by DFT, which in a few left the potential's cell as it was.", "In our tests the cohesive energies of 22 transition metals missed by 0.4 eV per atom on average, and a compound carries its elements' errors in proportion.", "The states at the Fermi level are averaged over about 0.1 eV.", "Our list of phases has no other structure of this formula, so none was compared.", "r²SCAN can give a metal moments that are too large, or that the real one lacks, and can choose the wrong order.", "r²SCAN puts the magnetic metals Cr, Fe and Co too low in energy beside many of their compounds, so this crystal's energy above the hull may be too high."], "structure": {"cell": {"a": 3.447, "c": 10.457}, "sites": [["Ca", "2a", 0, 0, 0], ["Co", "4d", 0, 0.5, 0.25], ["B", "4e", 0, 0, 0.3628], ["N", "2b", 0, 0, 0.5]], "relaxed_in": "r²SCAN", "before_relaxation": {"source": "a calculated one, made by putting other elements into a structure from the Materials Project or the Crystallography Open Database and relaxing it with the learned potential PET-OMat", "space_group": "I4/mmm", "cell": {"a": 3.503, "c": 10.226}, "sites": [["Ca", "2a", 0, 0, 0], ["Co", "4d", 0, 0.5, 0.25], ["B", "4e", 0, 0, 0.3585], ["N", "2b", 0, 0, 0.5]]}}, "values": {"formation_energy_eV_per_atom": -0.612, "energy_above_hull_meV_per_atom": 74, "cohesive_energy_eV_per_atom": 5.4, "band_gap_eV": 0.0, "states_at_fermi_level_per_eV_per_atom": 0.38, "unenhanced_sommerfeld_coefficient_mJ_per_K2_per_mol_of_atoms": 0.9, "density_g_per_cm3": 5.17, "volume_Å3_per_atom": 10.35, "magnetic_order": "antiferromagnetic", "kind_of_order_is_decided_in_this_method": true, "net_moment_μB_per_formula_unit": 0.0, "dimensions_of_bonding": 3, "is_polar": false, "nearest_neighbours_Å": {"B–N": 1.44, "Co–B": 2.09, "Ca–N": 2.44}, "neighbours": {"Ca": "4 N at 2.44 Å [CaN₄ square]", "Co": "4 B at 2.09 Å and 4 Co at 2.44 Å [CoB₄ tetrahedron]", "B": "1 N at 1.44 Å and 4 Co at 2.09 Å", "N": "2 B at 1.44 Å (180° apart) and 4 Ca at 2.44 Å"}, "shortest_distances_of_other_pairs_Å": {"Ca–Co": 3.13, "Ca–Ca": 3.45}, "lowest_mixture_of_other_formulas": [{"formula": "CaCo4B4", "space_group": "P4_2/n", "share_of_atoms": 0.536, "formation_energy_eV_per_atom": -0.343, "structure_is_from": "OQMD"}, {"formula": "Ca3B2N4", "space_group": "Cmce", "share_of_atoms": 0.321, "formation_energy_eV_per_atom": -1.361, "structure_is_from": "the Materials Project"}, {"formula": "Co", "share_of_atoms": 0.095}, {"formula": "BN", "space_group": "P6_3/mmc", "share_of_atoms": 0.048, "formation_energy_eV_per_atom": -1.379, "structure_is_from": "the Materials Project"}], "energy_above_that_mixture_meV_per_atom": 74}, "notes_on_the_results": {"notes": ["Through its 4 N, Ca shares edges with 4 Ca, and corners with 4 Ca (Ca–N–Ca 180°). That count leaves out Co and B.", "The formation energy is relative to fcc Ca, ferromagnetic fcc Co (lower in r²SCAN than its usual form), α-rhombohedral B and N₂ molecules."]}, "run_times": {"relaxation_and_ground_state": ["The learned potential PET-OMat, first guess at the structure, which DFT may not use (6 atoms): 11 s on 4 vCPUs (AMD EPYC).", "r²SCAN single point, 14 runs: from 3 s (6 atoms, 147 k-points, spin-polarised) to 74 s (24 atoms, 256 k-points, spin-polarised, light settings) on 4 vCPUs, summing to 4.5 min.", "r²SCAN relaxation, 2 runs (spin-polarised): 10 s (6 atoms, 800 k-points, 7 steps) and 16 s (12 atoms, 324 k-points, 5 steps) on 16 vCPUs.", "r²SCAN relaxation (12 atoms, 392 k-points, spin-polarised, 6 steps): 4 s on one H100 GPU.", "r²SCAN relaxation (12 atoms, 320 k-points, spin-polarised, 12 steps): 98 s on 4 vCPUs (Intel Xeon Platinum 8375C).", "r²SCAN single point (6 atoms, 800 k-points, spin-polarised, light settings): 91 s on 4 vCPUs (Intel Xeon 6975P-C).", "r²SCAN single point with band energies (12 atoms, 726 k-points, bands at 168 k-points, spin-polarised): 39 s on 4 vCPUs (Intel Xeon 6975P-C).", "Together these used 41 vCPU-minutes and 4 s of an H100."]}}